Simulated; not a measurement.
{"material": "ZrIr₃ on Ga₂AsP(001)", "family": "metallic compounds on III–V and II–VI semiconductors", "design": {"semiconductor": "Ga2AsP", "face": "(001)", "contact": "ZrIr3"}, "name": "ZrIr₃ on Ga₂AsP(001)", "semiconductor": "Ga2AsP", "semiconductor_face": "(001)", "contact": "ZrIr3", "contact_structure": "relaxed from COD 1523584", "contact_space_group": "Pm-3m", "spin": "none, so any magnetic order is left out", "terminating_element": null, "segregated_element": null, "method": "Periodic cells of alternating semiconductor and contact, each with two interfaces and its own orientation of the contact, which takes the strain. The learned potential PET-MAD chose each cell's endings and arrangement. Our DFT code then relaxed all but the semiconductor's middle in r²SCAN (PAW, 480 eV). A barrier joins r²SCAN's Fermi level to the bulk's HSE06 band edges through the electrostatic potential in that middle, with spin–orbit coupling in the valence edge. It and the interface energy are means of the cell's two interfaces. The interface energy is against the bulk semiconductor and the strained contact, whose strain energy is the learned potential's, at the chemical potentials given, which are in the middle of any range that is left free, and against the pure element for any added atoms. That with no reservoir has each cell at the potentials that favour it least, of those that the two crystals allow with the difference between the two mixed elements held as given. A relaxation has settled once its forces are under 0.12 eV/Å and the next step promises under 0.03 eV, or once they are under 0.35 eV/Å and two steps have gained under 0.03 eV.", "check_against_measurements": {"summary": "This method failed its comparison with measurements on such contacts. Against 47 published barriers of cleanly laid contacts on III–V crystals, nearly all pure metals and two on an antimony-covered face, it was 0.30 eV off (root mean square), and 0.19 eV too low on average. The difference between two contacts on one crystal was 0.22 eV off, which is worse than the 0.17 eV of predicting none, though the difference between two semiconductors under one metal did beat that. These compounds, the ordered alloys and interface energies are unchecked. So these values are this method's, and aren't known to be a real contact's.", "properties": {}}, "notes": ["with one cell, the barrier is that of the arrangement found, and another search could give a different one", "arsenic's chemical potential is against its layers as r²SCAN relaxed them, which lie much further apart than in grey arsenic", "every interface is clean and at 0 K; the search lets the outer 3 to 4 Å of each crystal mix, which for a reactive metal can take up most or all of the contact, as that may be only 11 Å thick", "the search is short and can miss the lowest arrangement, and the barriers have no image lowering or band bending", "the k-mesh is shifted to leave out the zone's centre, so states at a band's very edge aren't sampled; a negative barrier means that the Fermi level lies in the band, and its size is rough", "VASP supplied the band edges' small steps from the k-mesh to the true extrema, and the spin–orbit shift", "the two mixed elements' chemical potentials differ as the energies of formation of GaAs and GaP do, or as nearly as the contact allows", "Ga₂AsP is an ordered crystal, which stands for the alloy with equal parts"], "caution": "Some of these results are doubtful; see the notes after them.", "electron_barrier_eV": 0.67, "hole_barrier_eV": 1.13, "hse06_band_gap_eV": 1.81, "interface_energy_J_per_m2": 0.23, "interface_energy_with_no_reservoir_J_per_m2": 1.15, "values_are": "means over the cells", "cells_without_a_result": 0, "barrier_standard_error_eV": 0.14, "barrier_standard_error_is": "from the 0.14 eV by which such a contact's cells usually scatter", "chemical_potentials_against_the_elements_eV": {"Ga": -0.44, "As": -0.44, "P": -0.59, "Zr": -1.61, "Ir": -0.54}, "cells": [{"contact_face": "(100)", "contact_strains_percent": [-0.6, -0.6], "area_angstrom2": 61.8, "formula": "As20Ga36Ir39P21Zr16", "electron_barrier_eV": 0.67, "hole_barrier_eV": 1.13, "interface_energy_J_per_m2": 0.23, "rough_electron_barriers_at_the_semiconductors_upper_and_lower_faces_from_the_field_in_its_middle_eV": [0.55, 0.8], "k_mesh": [4, 4, 1], "largest_force_eV_per_angstrom": 0.053, "relaxation_settled": true, "thickest_mixed_layer_angstrom": 0.9, "contact_atoms": 55, "contact_atoms_over_3.6_angstrom_from_the_semiconductors": 33, "structure_from_the_learned_potential": {"lattice_angstrom": [[7.861, 0.0, 0.0], [0.0, 7.861, 0.0], [3.925, 0.005, 40.713]], "species": ["Ir", "Ir", "Ir", "Ir", "Ir", "Ir", "Ir", "Ir", "P", "Zr", "Zr", "Zr", "Zr", "Ir", "Ir", "Ir", "P", "P", "P", "P", "Ga", "Ga", "Ga", "Ga", "As", "As", "As", "As", "Ga", "Ga", "Ga", "Ga", "P", "P", "P", "P", "Ga", "Ga", "Ga", "Ga", "As", "As", "As", "As", "Ga", "Ga", "Ga", "Ga", "P", "P", "P", "P", "Ga", "Ga", "Ga", "Ga", "As", "As", "As", "As", "Ga", "Ga", "Ga", "Ga", "P", "P", "P", "P", "Ga", "Ga", "Ga", "Ga", "As", "As", "As", "As", "Ga", "Ga", "Ga", "Ga", "P", "P", "P", "P", "Ga", "Ga", "Ga", "Ga", "As", "As", "As", "As", "Ir", "Ir", "Ir", "Ir", "Zr", "Zr", "Zr", "Zr", "Ir", "Ir", "Ir", "Ir", "Ir", "Ir", "Ir", "Ir", "Zr", "Zr", "Zr", "Zr", "Ir", "Ir", "Ir", "Ir", "Ir", "Ir", "Ir", "Ir", "Ir", "Ir", "Ir", "Ir", "Zr", "Zr", "Zr", "Zr", "Ir", "Ir", "Ir", "Ir"], "cartesian_positions_angstrom": [[5.898, 7.785, -16.385], [5.897, 3.999, -16.385], [3.855, 1.962, -16.373], [0.083, 1.962, -16.373], [3.935, 5.893, -16.292], [0.003, 5.892, -16.291], [1.967, 3.926, -16.262], [1.968, 7.86, -16.262], [5.898, 1.963, -15.222], [4.011, 3.87, -14.385], [7.782, 3.867, -14.382], [4.013, 0.055, -14.385], [7.781, 0.055, -14.383], [1.965, 5.894, -14.321], [5.896, 5.893, -14.289], [1.966, 1.963, -14.288], [1.965, 7.822, -12.69], [1.965, 3.97, -12.69], [5.895, 4.291, -12.511], [5.893, 7.498, -12.51], [0.021, 7.815, -11.176], [3.907, 7.81, -11.173], [0.021, 3.977, -11.175], [3.908, 3.972, -11.176], [7.852, 1.964, -9.799], [3.94, 1.961, -9.799], [0.049, 5.896, -9.695], [3.882, 5.891, -9.694], [1.965, 1.964, -8.336], [5.896, 1.964, -8.317], [5.896, 5.895, -8.313], [1.964, 5.895, -8.225], [5.895, -0.002, -6.975], [5.895, 3.928, -6.975], [1.965, 7.883, -6.957], [1.965, 3.905, -6.957], [0.0, 0.0, -5.61], [7.861, 3.931, -5.61], [3.93, 7.862, -5.61], [3.93, 3.931, -5.61], [0.0, 1.965, -4.171], [0.0, 5.896, -4.171], [3.93, 1.965, -4.171], [3.93, 5.896, -4.171], [5.896, 1.965, -2.731], [5.896, 5.896, -2.731], [1.965, 1.965, -2.731], [1.965, 5.896, -2.731], [5.896, 0.0, -1.39], [5.896, 3.931, -1.39], [1.965, 7.862, -1.39], [1.965, 3.931, -1.39], [0.0, 0.0, -0.048], [7.861, 3.931, -0.048], [3.93, 7.862, -0.048], [3.93, 3.931, -0.048], [0.0, 1.965, 1.39], [0.0, 5.896, 1.39], [3.93, 1.965, 1.39], [3.93, 5.896, 1.39], [5.896, 1.965, 2.83], [5.896, 5.896, 2.83], [1.965, 1.965, 2.83], [1.965, 5.896, 2.83], [5.896, 0.0, 4.172], [5.896, 3.931, 4.172], [1.965, 7.862, 4.172], [1.965, 3.931, 4.172], [0.0, 0.0, 5.513], [7.861, 3.931, 5.513], [3.93, 7.862, 5.513], [3.93, 3.931, 5.513], [-0.001, 1.965, 6.963], [-0.001, 5.895, 6.963], [3.93, 1.965, 6.963], [3.93, 5.895, 6.963], [1.964, 5.896, 8.384], [1.964, 1.966, 8.383], [5.895, 5.897, 8.383], [5.895, 1.966, 8.383], [1.966, 3.93, 9.746], [1.966, 7.861, 9.746], [5.896, 3.93, 9.746], [5.896, 7.861, 9.746], [3.932, 3.928, 11.062], [0.001, 3.928, 11.062], [0.001, 7.859, 11.062], [3.931, 7.859, 11.062], [7.859, 5.894, 12.594], [3.928, 5.894, 12.594], [3.928, 1.963, 12.594], [7.859, 1.963, 12.594], [1.962, 5.895, 14.345], [1.962, 1.964, 14.346], [5.893, 5.895, 14.346], [5.893, 1.964, 14.345], [3.928, 3.931, 14.5], [7.857, 7.861, 14.5], [-0.003, 3.931, 14.5], [3.928, 7.861, 14.501], [3.928, 5.896, 16.349], [-0.001, 5.896, 16.349], [-0.002, 1.965, 16.348], [3.929, 1.965, 16.348], [5.893, 3.93, 16.383], [1.962, 7.862, 16.381], [5.893, 7.862, 16.383], [1.963, 3.931, 16.381], [3.923, 3.931, 18.393], [3.923, 0.003, 18.393], [7.858, 3.931, 18.393], [7.858, 0.003, 18.393], [5.891, 5.896, 18.362], [5.891, 1.965, 18.366], [1.96, 5.896, 18.367], [1.96, 1.965, 18.361], [5.892, 3.935, 20.358], [5.892, 7.86, 20.358], [1.961, 3.929, 20.363], [1.961, 7.866, 20.363], [3.931, 5.897, 20.366], [3.923, 1.966, 20.367], [-0.006, 5.897, 20.367], [0.003, 1.966, 20.367], [3.947, 3.95, 22.329], [3.947, -0.014, 22.329], [7.833, 3.95, 22.33], [7.833, -0.013, 22.329], [5.89, 5.897, 22.403], [5.89, 1.966, 22.339], [1.96, 5.896, 22.345], [1.961, 1.966, 22.354]]}, "structure_relaxed_in_r2scan": {"lattice_angstrom": [[7.861, 0.0, 0.0], [0.0, 7.861, 0.0], [3.921, 0.002, 40.646]], "species": ["Ir", "Ir", "Ir", "Ir", "Ir", "Ir", "Ir", "Ir", "P", "Zr", "Zr", "Zr", "Zr", "Ir", "Ir", "Ir", "P", "P", "P", "P", "Ga", "Ga", "Ga", "Ga", "As", "As", "As", "As", "Ga", "Ga", "Ga", "Ga", "P", "P", "P", "P", "Ga", "Ga", "Ga", "Ga", "As", "As", "As", "As", "Ga", "Ga", "Ga", "Ga", "P", "P", "P", "P", "Ga", "Ga", "Ga", "Ga", "As", "As", "As", "As", "Ga", "Ga", "Ga", "Ga", "P", "P", "P", "P", "Ga", "Ga", "Ga", "Ga", "As", "As", "As", "As", "Ga", "Ga", "Ga", "Ga", "P", "P", "P", "P", "Ga", "Ga", "Ga", "Ga", "As", "As", "As", "As", "Ir", "Ir", "Ir", "Ir", "Zr", "Zr", "Zr", "Zr", "Ir", "Ir", "Ir", "Ir", "Ir", "Ir", "Ir", "Ir", "Zr", "Zr", "Zr", "Zr", "Ir", "Ir", "Ir", "Ir", "Ir", "Ir", "Ir", "Ir", "Ir", "Ir", "Ir", "Ir", "Zr", "Zr", "Zr", "Zr", "Ir", "Ir", "Ir", "Ir"], "cartesian_positions_angstrom": [[5.896, 7.81, -16.358], [5.896, 3.979, -16.358], [3.88, 1.964, -16.354], [0.052, 1.964, -16.354], [3.93, 5.895, -16.23], [0.002, 5.895, -16.23], [1.966, 3.923, -16.237], [1.966, 7.867, -16.237], [5.896, 1.964, -15.17], [4.012, 3.878, -14.375], [7.78, 3.878, -14.374], [4.012, 0.05, -14.374], [7.78, 0.05, -14.374], [1.966, 5.895, -14.273], [5.896, 5.895, -14.279], [1.966, 1.964, -14.236], [1.966, 7.813, -12.68], [1.966, 3.977, -12.68], [5.896, 4.3, -12.486], [5.896, 7.489, -12.486], [0.024, 7.813, -11.19], [3.908, 7.813, -11.19], [0.024, 3.978, -11.19], [3.908, 3.978, -11.19], [7.852, 1.965, -9.806], [3.94, 1.965, -9.806], [0.058, 5.896, -9.701], [3.873, 5.895, -9.701], [1.965, 1.965, -8.348], [5.896, 1.965, -8.328], [5.896, 5.896, -8.33], [1.965, 5.896, -8.224], [5.896, -0.001, -6.969], [5.896, 3.931, -6.969], [1.965, 7.888, -6.945], [1.965, 3.904, -6.945], [0.0, 0.0, -5.61], [7.861, 3.931, -5.61], [3.93, 7.862, -5.61], [3.93, 3.931, -5.61], [0.0, 1.965, -4.171], [0.0, 5.896, -4.171], [3.93, 1.965, -4.171], [3.93, 5.896, -4.171], [5.896, 1.965, -2.731], [5.896, 5.896, -2.731], [1.965, 1.965, -2.731], [1.965, 5.896, -2.731], [5.896, 0.0, -1.39], [5.896, 3.931, -1.39], [1.965, 7.862, -1.39], [1.965, 3.931, -1.39], [0.0, 0.0, -0.048], [7.861, 3.931, -0.048], [3.93, 7.862, -0.048], [3.93, 3.931, -0.048], [0.0, 1.965, 1.39], [0.0, 5.896, 1.39], [3.93, 1.965, 1.39], [3.93, 5.896, 1.39], [5.896, 1.965, 2.83], [5.896, 5.896, 2.83], [1.965, 1.965, 2.83], [1.965, 5.896, 2.83], [5.896, 0.0, 4.172], [5.896, 3.931, 4.172], [1.965, 7.862, 4.172], [1.965, 3.931, 4.172], [0.0, 0.0, 5.513], [7.861, 3.931, 5.513], [3.93, 7.862, 5.513], [3.93, 3.931, 5.513], [-0.002, 1.965, 6.96], [-0.002, 5.896, 6.96], [3.928, 1.965, 6.96], [3.928, 5.896, 6.96], [1.962, 5.896, 8.403], [1.962, 1.966, 8.404], [5.893, 5.896, 8.403], [5.893, 1.966, 8.402], [1.96, 3.932, 9.754], [1.96, 7.861, 9.754], [5.891, 3.931, 9.753], [5.891, 7.862, 9.753], [3.925, 3.931, 11.088], [-0.005, 3.931, 11.088], [-0.006, 7.862, 11.088], [3.925, 7.862, 11.088], [7.848, 5.897, 12.586], [3.929, 5.897, 12.586], [3.923, 1.966, 12.585], [7.853, 1.966, 12.585], [1.957, 5.897, 14.339], [1.957, 1.966, 14.341], [5.888, 5.897, 14.347], [5.888, 1.966, 14.345], [3.921, 3.931, 14.498], [7.854, 7.863, 14.498], [-0.007, 3.931, 14.498], [3.921, 7.863, 14.498], [3.921, 5.897, 16.33], [-0.007, 5.897, 16.33], [-0.01, 1.966, 16.328], [3.924, 1.966, 16.328], [5.887, 3.931, 16.352], [1.957, 7.863, 16.354], [5.887, 7.863, 16.352], [1.957, 3.931, 16.354], [3.922, 3.932, 18.352], [3.922, 0.0, 18.352], [7.853, 3.932, 18.352], [7.853, 0.0, 18.352], [5.887, 5.897, 18.359], [5.887, 1.966, 18.365], [1.957, 5.897, 18.36], [1.957, 1.966, 18.368], [5.887, 3.931, 20.334], [5.887, 7.863, 20.334], [1.957, 3.931, 20.332], [1.957, 7.863, 20.332], [3.926, 5.897, 20.335], [3.918, 1.966, 20.327], [-0.013, 5.897, 20.335], [-0.005, 1.966, 20.327], [3.946, 3.952, 22.29], [3.946, -0.019, 22.29], [7.828, 3.952, 22.29], [7.828, -0.019, 22.29], [5.887, 5.897, 22.364], [5.887, 1.966, 22.322], [1.957, 5.897, 22.313], [1.956, 1.966, 22.327]]}}], "notes_on_the_results": {"notes": ["in cell 1 the two interfaces together are rich in the semiconductor's anions, as the search could choose among a face's endings and add atoms; a real contact with fewer to draw on could have another barrier", "the search could add or remove atoms at the chemical potentials given, as if from a reservoir, and the interface energy includes what that gained; had the two crystals been their only source, with pure elements left over or the alloy's proportions shifted, the same cells would give 1.15 J/m², or less if those elements reacted in turn", "along (001) this ordered alloy is a stack of pure planes, and the search tried only three of each face's four endings, so which parent compound's layer meets the contact, and a surplus of up to a plane, may come from that limit or from only a slight preference"]}, "run_times": ["structure search with the learned potential PET-MAD, 3 runs (123 to 167 atoms): 473 to 1,197 s each on 16 vCPUs (AMD EPYC, Intel Xeon).", "r²SCAN relaxation in our DFT code (132 atoms): 177 s on 16 vCPUs (AMD EPYC).", "r²SCAN single point in our DFT code (132 atoms): 1,047 s on 16 vCPUs (Intel Xeon)."]}